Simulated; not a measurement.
{"formula": "KNiRuCl6", "space_group": "P312", "property": "Bader charges", "method": {"name": "r²SCAN+U+rVV10 (U = 2.4 eV on Ni), with Bader's analysis of the density", "program": "our DFT code", "known_error": "In our tests on over 100 crystals, our DFT code's and VASP's mean charges of an element differed by 0.01 e in the median, and by about 0.3 e at most, in perchlorates, where our DFT code's match a calculation with all the electrons."}, "notes": ["A Bader charge is not an oxidation state: in a salt it's usually smaller, and in an alloy it also counts how the atoms share the space.", "Our own script averages the atoms' charges, and gives any maximum of the density on a bond between two like atoms of a non-metal or metalloid to those atoms.", "The remaining notes are on the crystal's structure and ground state.", "r²SCAN+U+rVV10 can choose the wrong magnetic order, or give one to a crystal that really has none."], "caution": "The crystal's structure or ground state is in some doubt; see the notes after the results.", "values": {"mean_charges_e": {"K": 0.88, "Ni": 1.17, "Ru": 1.23, "Cl": -0.55}, "mean_basin_volumes_Å3": {"K": 21.8, "Ni": 10.1, "Ru": 13.4, "Cl": 28.8}}, "structure": {"cell": {"a": 6.164, "c": 6.889}, "sites": [["K", "1a", 0, 0, 0], ["Ni", "1d", "1/3", "2/3", 0.5], ["Ru", "1f", "2/3", "1/3", 0.5], ["Cl", "6l", 0.3673, 0.0048, 0.3038]], "relaxed_in": "r²SCAN+U+rVV10 (U = 2.4 eV on Ni)", "starting_structure": "a calculated one from the Alexandria database"}, "ground_state": {"method": "r²SCAN+U+rVV10", "program": "our DFT code", "energy_above_hull_meV_per_atom": 35, "magnetic_order": "antiferromagnetic"}, "notes_on_the_results": {"notes": ["The basins leave out 4% of the cell, where the density is under 0.001 electrons per bohr³.", "The remaining notes are on the crystal's structure and ground state.", "In its magnetic order, a distortion strains the crystal by up to 0.6% and shifts atoms by up to 0.03 Å, which is averaged out in the structure that is given.", "The crystal has moments on Ru, which has no U, and in our tests on such compounds the gap in r²SCAN+U+rVV10 was typically a third of HSE06's.", "The ground state leaves out spin–orbit coupling, which is strong on Ru, and can change or remove the moments, and with them the order and any gap."]}, "run_times": {"this_property": ["Our DFT code, r²SCAN+U+rVV10 single point with Bader charges (18 atoms, 96 k-points, spin-polarised): 64 s on 16 vCPUs (AMD EPYC)."]}}